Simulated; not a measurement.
{"series": "A free film of monoclinic (P2₁/c) HfO2 with (001) faces, 6 layers of cations thick, at its crystal's own lattice, with both faces ended alike", "what_changes": "the ending", "about": "These values are gathered from the members' own records, and the series may have further members that aren't given here. A pair of members is compared in the methods that have both. The methods disagree on it if two put it in opposite orders, each by more than any stated margin, and it's otherwise too close to tell if one is within that margin. Signs are counted likewise. A percentage is null where the mean size is within the margin. Agreement between methods doesn't show that they're right.", "quantities": [{"quantity": "the film's gap, in eV", "methods_and_checks": [{"for": ["bare"], "about": "Single points, in VASP unless another code is named, on r²SCAN+rVV10 structures that the learned potential PET-MAD searched, at 0 K with static nuclei. One-shot HSE06 is HSE06's energy and levels on r²SCAN+rVV10's orbitals, without self-consistency. The crystals' ionisation energies in HSE06, one-shot or self-consistent, against 9 from photoemission on oxides and GaN: 7% off on average (our mark is 10%), and 3 are too large in size; the changes between them are 71% off (mark 50%), and 24 of 27 go the right way. This missed our marks. A search with twice the effort, from another seed, found a lower form, by over 0.02 J/m², in 0 of 40 bare films that keep their phase. The largest gain was 0.00 J/m², or 0% of their mean surface energy. The records give the forms so found, but a film with no such start may have missed as much. One-shot gaps are wider than self-consistent ones by 10% in TiO2, 32% in CeO2, and within 5% of them in our other compounds that had both."}, {"for": ["1 × (H2O taken up) on each face", "2 × (H2O taken up) on each face", "3 × (H2O taken up) on each face", "4 × (H2O taken up) on each face", "1 × (HF taken up) on each face", "2 × (HF taken up) on each face", "1 × (HCl taken up) on each face", "2 × (HCl taken up) on each face", "1 × (NH3 taken up) on each face", "2 × (NH3 taken up) on each face", "1 × (O replaced by NH) on each face", "2 × (O replaced by NH) on each face"], "about": "Single points, in VASP unless another code is named, on r²SCAN+rVV10 structures that the learned potential PET-MAD searched, at 0 K with static nuclei. One-shot HSE06 is HSE06's energy and levels on r²SCAN+rVV10's orbitals, without self-consistency. The crystals' ionisation energies in HSE06, one-shot or self-consistent, against 9 from photoemission on oxides and GaN: 7% off on average (our mark is 10%), and 3 are too large in size; the changes between them are 71% off (mark 50%), and 24 of 27 go the right way. This missed our marks. A search with twice the effort, from another seed, found a lower form, by over 0.02 J/m², in 3 of 34 films with an ending or moved ions that keep their phase. The largest gain was 0.09 J/m², or 8% of their mean surface energy. The records give the forms so found, but a film with no such start may have missed as much. With hydrogen on the faces, the levels depend on which of several nearly tied arrangements is lowest. In 33 of our first 94 watered films with several forms, those within 0.1 eV of each other differed by over 0.5 eV in the vacuum's step, and by up to 1.9 eV, or 30% of an ionisation energy. One-shot gaps are wider than self-consistent ones by 10% in TiO2, 32% in CeO2, and within 5% of them in our other compounds that had both."}, {"for": ["1 × (O replaced by 2 F) on each face", "2 × (O replaced by 2 F) on each face", "1 × (O replaced by 2 Cl) on each face", "1 × (3 O replaced by 2 N) on each face", "1 × (O added as a peroxide) on each face", "2 × (O added as a peroxide) on each face"], "about": "Single points, in VASP unless another code is named, on r²SCAN+rVV10 structures that the learned potential PET-MAD searched, at 0 K with static nuclei. One-shot HSE06 is HSE06's energy and levels on r²SCAN+rVV10's orbitals, without self-consistency. The crystals' ionisation energies in HSE06, one-shot or self-consistent, against 9 from photoemission on oxides and GaN: 7% off on average (our mark is 10%), and 3 are too large in size; the changes between them are 71% off (mark 50%), and 24 of 27 go the right way. This missed our marks. A search with twice the effort, from another seed, found a lower form, by over 0.02 J/m², in 3 of 34 films with an ending or moved ions that keep their phase. The largest gain was 0.09 J/m², or 8% of their mean surface energy. The records give the forms so found, but a film with no such start may have missed as much. One-shot gaps are wider than self-consistent ones by 10% in TiO2, 32% in CeO2, and within 5% of them in our other compounds that had both."}], "members": [{"member": "bare", "r²SCAN+rVV10": 4.18, "one-shot HSE06": 5.39, "HSE06": 5.26}, {"member": "1 × (H2O taken up) on each face", "r²SCAN+rVV10": 4.66, "one-shot HSE06": 5.9, "HSE06": 5.79}, {"member": "2 × (H2O taken up) on each face", "r²SCAN+rVV10": 4.65, "one-shot HSE06": 5.86, "HSE06": 5.77}, {"member": "3 × (H2O taken up) on each face", "note": "Some of its molecules are on no cation, and its levels depend on how those are turned, so they aren't compared."}, {"member": "4 × (H2O taken up) on each face", "note": "Some of its molecules are on no cation, and its levels depend on how those are turned, so they aren't compared."}, {"member": "1 × (HF taken up) on each face", "r²SCAN+rVV10": 4.71, "one-shot HSE06": 5.93, "HSE06": 5.83}, {"member": "2 × (HF taken up) on each face", "r²SCAN+rVV10": 4.66, "one-shot HSE06": 5.87, "HSE06": 5.78}, {"member": "1 × (HCl taken up) on each face", "r²SCAN+rVV10": 4.29, "one-shot HSE06": 5.48, "HSE06": 5.34}, {"member": "2 × (HCl taken up) on each face", "r²SCAN+rVV10": 3.8, "one-shot HSE06": 4.92, "HSE06": 4.77}, {"member": "1 × (NH3 taken up) on each face", "r²SCAN+rVV10": 4.18, "one-shot HSE06": 5.35, "HSE06": 5.27}, {"member": "2 × (NH3 taken up) on each face", "note": "The first empty level of the film lies so near the vacuum's that it may be a state of the vacuum.", "r²SCAN+rVV10": 3.78, "one-shot HSE06": 4.39, "HSE06": 4.3}, {"member": "1 × (O replaced by 2 F) on each face", "r²SCAN+rVV10": 4.5, "one-shot HSE06": 5.72, "HSE06": 5.61}, {"member": "2 × (O replaced by 2 F) on each face", "r²SCAN+rVV10": 4.69, "one-shot HSE06": 5.9, "HSE06": 5.81}, {"member": "1 × (O replaced by 2 Cl) on each face", "note": "It lies on another cut of the crystal than the one that breaks the fewest bonds, on which it ended higher or left its phase. Its cut leaves part of a rumpled layer on each face, so each of its layers here joins parts of two. Like films may lie on either cut, and a difference between them can be mainly due to that. The bare film that its change counts from lies on another cut of the crystal, so that change includes rearranging the film from one cut to the other.", "r²SCAN+rVV10": 4.58, "one-shot HSE06": 5.72, "HSE06": 5.59}, {"member": "1 × (O replaced by NH) on each face", "r²SCAN+rVV10": 3.34, "one-shot HSE06": 4.32, "HSE06": 4.23}, {"member": "2 × (O replaced by NH) on each face", "r²SCAN+rVV10": 3.63, "one-shot HSE06": 4.56, "HSE06": 4.45}, {"member": "1 × (3 O replaced by 2 N) on each face", "r²SCAN+rVV10": 3.65, "one-shot HSE06": 4.72, "HSE06": 4.65}, {"member": "1 × (O added as a peroxide) on each face", "r²SCAN+rVV10": 3.64, "one-shot HSE06": 5.18, "HSE06": 5.11}, {"member": "2 × (O added as a peroxide) on each face", "r²SCAN+rVV10": 3.53, "one-shot HSE06": 4.89, "HSE06": 4.73}], "agreement": {"margin": 0.05, "all methods": {"on_each_member's_sign": {"agree": 17, "disagree": 0}, "on_each_pair's_order": {"agree": 113, "disagree": 7, "too_close_to_tell": 16}}, "one-shot HSE06 against r²SCAN+rVV10": {"on_each_member's_sign": {"agree": 17, "disagree": 0}, "on_each_pair's_order": {"agree": 113, "disagree": 7, "too_close_to_tell": 16}, "mean_difference": 1.15, "mean_absolute_difference_as_percent_of_the_mean_size": 27.9, "mean_absolute_difference_in_changes_between_members_as_percent_of_their_mean_size": 35.2}, "HSE06 against r²SCAN+rVV10": {"on_each_member's_sign": {"agree": 17, "disagree": 0}, "on_each_pair's_order": {"agree": 113, "disagree": 7, "too_close_to_tell": 16}, "mean_difference": 1.05, "mean_absolute_difference_as_percent_of_the_mean_size": 25.3, "mean_absolute_difference_in_changes_between_members_as_percent_of_their_mean_size": 35.1}}}, {"quantity": "the crystal's ionisation energy through the film's faces, as their mean, in eV", "methods_and_checks": [{"for": ["bare"], "about": "Single points, in VASP unless another code is named, on r²SCAN+rVV10 structures that the learned potential PET-MAD searched, at 0 K with static nuclei. One-shot HSE06 is HSE06's energy and levels on r²SCAN+rVV10's orbitals, without self-consistency. The crystals' ionisation energies in HSE06, one-shot or self-consistent, against 9 from photoemission on oxides and GaN: 7% off on average (our mark is 10%), and 3 are too large in size; the changes between them are 71% off (mark 50%), and 24 of 27 go the right way. This missed our marks. A search with twice the effort, from another seed, found a lower form, by over 0.02 J/m², in 0 of 40 bare films that keep their phase. The largest gain was 0.00 J/m², or 0% of their mean surface energy. The records give the forms so found, but a film with no such start may have missed as much. One-shot gaps are wider than self-consistent ones by 10% in TiO2, 32% in CeO2, and within 5% of them in our other compounds that had both."}, {"for": ["1 × (H2O taken up) on each face", "2 × (H2O taken up) on each face", "3 × (H2O taken up) on each face", "4 × (H2O taken up) on each face", "1 × (HF taken up) on each face", "2 × (HF taken up) on each face", "1 × (HCl taken up) on each face", "2 × (HCl taken up) on each face", "1 × (NH3 taken up) on each face", "2 × (NH3 taken up) on each face", "1 × (O replaced by NH) on each face", "2 × (O replaced by NH) on each face"], "about": "Single points, in VASP unless another code is named, on r²SCAN+rVV10 structures that the learned potential PET-MAD searched, at 0 K with static nuclei. One-shot HSE06 is HSE06's energy and levels on r²SCAN+rVV10's orbitals, without self-consistency. The crystals' ionisation energies in HSE06, one-shot or self-consistent, against 9 from photoemission on oxides and GaN: 7% off on average (our mark is 10%), and 3 are too large in size; the changes between them are 71% off (mark 50%), and 24 of 27 go the right way. This missed our marks. A search with twice the effort, from another seed, found a lower form, by over 0.02 J/m², in 3 of 34 films with an ending or moved ions that keep their phase. The largest gain was 0.09 J/m², or 8% of their mean surface energy. The records give the forms so found, but a film with no such start may have missed as much. With hydrogen on the faces, the levels depend on which of several nearly tied arrangements is lowest. In 33 of our first 94 watered films with several forms, those within 0.1 eV of each other differed by over 0.5 eV in the vacuum's step, and by up to 1.9 eV, or 30% of an ionisation energy. One-shot gaps are wider than self-consistent ones by 10% in TiO2, 32% in CeO2, and within 5% of them in our other compounds that had both."}, {"for": ["1 × (O replaced by 2 F) on each face", "2 × (O replaced by 2 F) on each face", "1 × (O replaced by 2 Cl) on each face", "1 × (3 O replaced by 2 N) on each face", "1 × (O added as a peroxide) on each face", "2 × (O added as a peroxide) on each face"], "about": "Single points, in VASP unless another code is named, on r²SCAN+rVV10 structures that the learned potential PET-MAD searched, at 0 K with static nuclei. One-shot HSE06 is HSE06's energy and levels on r²SCAN+rVV10's orbitals, without self-consistency. The crystals' ionisation energies in HSE06, one-shot or self-consistent, against 9 from photoemission on oxides and GaN: 7% off on average (our mark is 10%), and 3 are too large in size; the changes between them are 71% off (mark 50%), and 24 of 27 go the right way. This missed our marks. A search with twice the effort, from another seed, found a lower form, by over 0.02 J/m², in 3 of 34 films with an ending or moved ions that keep their phase. The largest gain was 0.09 J/m², or 8% of their mean surface energy. The records give the forms so found, but a film with no such start may have missed as much. One-shot gaps are wider than self-consistent ones by 10% in TiO2, 32% in CeO2, and within 5% of them in our other compounds that had both."}], "members": [{"member": "bare", "r²SCAN+rVV10": 7.78, "one-shot HSE06": 8.52, "HSE06": 8.5}, {"member": "1 × (H2O taken up) on each face", "r²SCAN+rVV10": 7.11, "one-shot HSE06": 7.85, "HSE06": 7.84}, {"member": "2 × (H2O taken up) on each face", "r²SCAN+rVV10": 6.28, "one-shot HSE06": 7.02, "HSE06": 6.99}, {"member": "3 × (H2O taken up) on each face", "note": "Some of its molecules are on no cation, and its levels depend on how those are turned, so they aren't compared."}, {"member": "4 × (H2O taken up) on each face", "note": "Some of its molecules are on no cation, and its levels depend on how those are turned, so they aren't compared."}, {"member": "1 × (HF taken up) on each face", "r²SCAN+rVV10": 7.87, "one-shot HSE06": 8.61, "HSE06": 8.62}, {"member": "2 × (HF taken up) on each face", "r²SCAN+rVV10": 7.64, "one-shot HSE06": 8.37, "HSE06": 8.42}, {"member": "1 × (HCl taken up) on each face", "r²SCAN+rVV10": 7.9, "one-shot HSE06": 8.64, "HSE06": 8.65}, {"member": "2 × (HCl taken up) on each face", "r²SCAN+rVV10": 8.95, "one-shot HSE06": 9.69, "HSE06": 9.7}, {"member": "1 × (NH3 taken up) on each face", "r²SCAN+rVV10": 6.43, "one-shot HSE06": 7.17, "HSE06": 7.13}, {"member": "2 × (NH3 taken up) on each face", "note": "The first empty level of the film lies so near the vacuum's that it may be a state of the vacuum.", "r²SCAN+rVV10": 4.55, "one-shot HSE06": 5.29, "HSE06": 5.21}, {"member": "1 × (O replaced by 2 F) on each face", "r²SCAN+rVV10": 7.69, "one-shot HSE06": 8.42, "HSE06": 8.44}, {"member": "2 × (O replaced by 2 F) on each face", "r²SCAN+rVV10": 9.49, "one-shot HSE06": 10.23, "HSE06": 10.34}, {"member": "1 × (O replaced by 2 Cl) on each face", "note": "It lies on another cut of the crystal than the one that breaks the fewest bonds, on which it ended higher or left its phase. Its cut leaves part of a rumpled layer on each face, so each of its layers here joins parts of two. Like films may lie on either cut, and a difference between them can be mainly due to that. The bare film that its change counts from lies on another cut of the crystal, so that change includes rearranging the film from one cut to the other.", "r²SCAN+rVV10": 8.96, "one-shot HSE06": 9.7, "HSE06": 9.71}, {"member": "1 × (O replaced by NH) on each face", "r²SCAN+rVV10": 6.76, "one-shot HSE06": 7.5, "HSE06": 7.47}, {"member": "2 × (O replaced by NH) on each face", "r²SCAN+rVV10": 5.83, "one-shot HSE06": 6.57, "HSE06": 6.46}, {"member": "1 × (3 O replaced by 2 N) on each face", "r²SCAN+rVV10": 8.09, "one-shot HSE06": 8.83, "HSE06": 8.81}, {"member": "1 × (O added as a peroxide) on each face", "r²SCAN+rVV10": 7.91, "one-shot HSE06": 8.65, "HSE06": 8.65}, {"member": "2 × (O added as a peroxide) on each face", "r²SCAN+rVV10": 8.9, "one-shot HSE06": 9.64, "HSE06": 9.71}], "agreement": {"margin": 0.05, "all methods": {"on_each_member's_sign": {"agree": 17, "disagree": 0}, "on_each_pair's_order": {"agree": 129, "disagree": 0, "too_close_to_tell": 7}}, "one-shot HSE06 against r²SCAN+rVV10": {"on_each_member's_sign": {"agree": 17, "disagree": 0}, "on_each_pair's_order": {"agree": 130, "disagree": 0, "too_close_to_tell": 6}, "mean_difference": 0.739, "mean_absolute_difference_as_percent_of_the_mean_size": 9.8, "mean_absolute_difference_in_changes_between_members_as_percent_of_their_mean_size": 0.2}, "HSE06 against r²SCAN+rVV10": {"on_each_member's_sign": {"agree": 17, "disagree": 0}, "on_each_pair's_order": {"agree": 129, "disagree": 0, "too_close_to_tell": 7}, "mean_difference": 0.736, "mean_absolute_difference_as_percent_of_the_mean_size": 9.8, "mean_absolute_difference_in_changes_between_members_as_percent_of_their_mean_size": 3.9}}}, {"quantity": "the mean surface stress, in N/m", "methods_and_checks": [{"for": ["bare"], "about": "Single points, in VASP unless another code is named, on r²SCAN+rVV10 structures that the learned potential PET-MAD searched, at 0 K with static nuclei. One-shot HSE06 is HSE06's energy and levels on r²SCAN+rVV10's orbitals, without self-consistency. It hasn't been checked against measurements. A search with twice the effort, from another seed, found a lower form, by over 0.02 J/m², in 0 of 40 bare films that keep their phase. The largest gain was 0.00 J/m², or 0% of their mean surface energy. The records give the forms so found, but a film with no such start may have missed as much."}, {"for": ["1 × (H2O taken up) on each face", "2 × (H2O taken up) on each face", "3 × (H2O taken up) on each face", "4 × (H2O taken up) on each face", "1 × (HF taken up) on each face", "2 × (HF taken up) on each face", "1 × (HCl taken up) on each face", "2 × (HCl taken up) on each face", "1 × (NH3 taken up) on each face", "2 × (NH3 taken up) on each face", "1 × (O replaced by 2 F) on each face", "2 × (O replaced by 2 F) on each face", "1 × (O replaced by 2 Cl) on each face", "1 × (O replaced by NH) on each face", "2 × (O replaced by NH) on each face", "1 × (3 O replaced by 2 N) on each face", "1 × (O added as a peroxide) on each face", "2 × (O added as a peroxide) on each face"], "about": "Single points, in VASP unless another code is named, on r²SCAN+rVV10 structures that the learned potential PET-MAD searched, at 0 K with static nuclei. One-shot HSE06 is HSE06's energy and levels on r²SCAN+rVV10's orbitals, without self-consistency. It hasn't been checked against measurements. A search with twice the effort, from another seed, found a lower form, by over 0.02 J/m², in 3 of 34 films with an ending or moved ions that keep their phase. The largest gain was 0.09 J/m², or 8% of their mean surface energy. The records give the forms so found, but a film with no such start may have missed as much."}], "members": [{"member": "bare", "r²SCAN+rVV10": 3.75}, {"member": "1 × (H2O taken up) on each face", "r²SCAN+rVV10": 0.98}, {"member": "2 × (H2O taken up) on each face", "r²SCAN+rVV10": 0.73}, {"member": "3 × (H2O taken up) on each face", "note": "Some of its molecules are on no cation, and its levels depend on how those are turned, so they aren't compared.", "r²SCAN+rVV10": -0.09}, {"member": "4 × (H2O taken up) on each face", "note": "Some of its molecules are on no cation, and its levels depend on how those are turned, so they aren't compared.", "r²SCAN+rVV10": -0.1}, {"member": "1 × (HF taken up) on each face", "r²SCAN+rVV10": 1.47}, {"member": "2 × (HF taken up) on each face", "r²SCAN+rVV10": -0.94}, {"member": "1 × (HCl taken up) on each face", "r²SCAN+rVV10": -0.3}, {"member": "2 × (HCl taken up) on each face", "r²SCAN+rVV10": -3.08}, {"member": "1 × (NH3 taken up) on each face", "r²SCAN+rVV10": 0.47}, {"member": "2 × (NH3 taken up) on each face", "note": "The first empty level of the film lies so near the vacuum's that it may be a state of the vacuum.", "r²SCAN+rVV10": -0.97}, {"member": "1 × (O replaced by 2 F) on each face", "r²SCAN+rVV10": 0.87}, {"member": "2 × (O replaced by 2 F) on each face", "r²SCAN+rVV10": -0.49}, {"member": "1 × (O replaced by 2 Cl) on each face", "note": "It lies on another cut of the crystal than the one that breaks the fewest bonds, on which it ended higher or left its phase. Its cut leaves part of a rumpled layer on each face, so each of its layers here joins parts of two. Like films may lie on either cut, and a difference between them can be mainly due to that. The bare film that its change counts from lies on another cut of the crystal, so that change includes rearranging the film from one cut to the other.", "r²SCAN+rVV10": -0.26}, {"member": "1 × (O replaced by NH) on each face", "r²SCAN+rVV10": 3.18}, {"member": "2 × (O replaced by NH) on each face", "r²SCAN+rVV10": 0.08}, {"member": "1 × (3 O replaced by 2 N) on each face", "r²SCAN+rVV10": 2.42}, {"member": "1 × (O added as a peroxide) on each face", "r²SCAN+rVV10": 2.22}, {"member": "2 × (O added as a peroxide) on each face", "r²SCAN+rVV10": 0.87}]}, {"quantity": "the mean surface energy of its two faces, against free H2O at 0 K, in J/m²", "methods_and_checks": ["Single points, in VASP unless another code is named, on r²SCAN+rVV10 structures that the learned potential PET-MAD searched, at 0 K with static nuclei. One-shot HSE06 is HSE06's energy and levels on r²SCAN+rVV10's orbitals, without self-consistency. r²SCAN+rVV10's adsorption energies of water, with no vibrations, against 10 heats measured on oxides' powders: 39% off on average (our mark is 25%), and 10 are too large in size; the changes between them are 59% off (mark 50%), and 26 of 33 go the right way. This missed our marks. r²SCAN+rVV10's adsorption energies of water and ammonia, with no vibrations, against 6 from thermal desorption off single faces of TiO2 and MgO: 24% off on average (our mark is 25%), and 5 are too large in size; the changes between them are 40% off (mark 50%), and 6 of 6 go the right way. This met our marks. r²SCAN+rVV10's surface energies with water, against 7 measured on powders: 62% off on average (our mark is 25%), and 0 are too large in size; the changes between them are 92% off (mark 50%), and 13 of 17 go the right way. This missed our marks. A search with twice the effort, from another seed, found a lower form, by over 0.02 J/m², in 3 of 34 films with an ending or moved ions that keep their phase. The largest gain was 0.09 J/m², or 8% of their mean surface energy. The records give the forms so found, but a film with no such start may have missed as much."], "members": [{"member": "1 × (H2O taken up) on each face", "r²SCAN+rVV10": 0.626, "r²SCAN": 0.476, "PBEsol": 0.425, "LDA": 0.391, "one-shot HSE06": 0.463, "HSE06": 0.458}, {"member": "2 × (H2O taken up) on each face", "r²SCAN+rVV10": -0.036, "r²SCAN": -0.083, "PBEsol": -0.141, "LDA": -0.407, "one-shot HSE06": 0.038, "HSE06": 0.032}, {"member": "3 × (H2O taken up) on each face", "note": "Some of its molecules are on no cation, and its levels depend on how those are turned, so they aren't compared.", "r²SCAN+rVV10": -0.5, "r²SCAN": -0.483, "PBEsol": -0.591, "LDA": -1.062, "one-shot HSE06": -0.288, "HSE06": -0.297}, {"member": "4 × (H2O taken up) on each face", "note": "Some of its molecules are on no cation, and its levels depend on how those are turned, so they aren't compared.", "r²SCAN+rVV10": -1.041, "r²SCAN": -0.946, "PBEsol": -1.082, "LDA": -1.768, "one-shot HSE06": -0.663, "HSE06": -0.676}], "agreement": {"margin": 0.02, "all methods": {"on_each_member's_sign": {"agree": 3, "disagree": 1}, "on_each_pair's_order": {"agree": 6, "disagree": 0}}, "r²SCAN against r²SCAN+rVV10": {"on_each_member's_sign": {"agree": 4, "disagree": 0}, "on_each_pair's_order": {"agree": 6, "disagree": 0}, "mean_difference": -0.0213, "mean_absolute_difference_as_percent_of_the_mean_size": 14.0, "mean_absolute_difference_in_changes_between_members_as_percent_of_their_mean_size": 14.6}, "PBEsol against r²SCAN+rVV10": {"on_each_member's_sign": {"agree": 4, "disagree": 0}, "on_each_pair's_order": {"agree": 6, "disagree": 0}, "mean_difference": -0.11, "mean_absolute_difference_as_percent_of_the_mean_size": 19.9, "mean_absolute_difference_in_changes_between_members_as_percent_of_their_mean_size": 9.0}, "LDA against r²SCAN+rVV10": {"on_each_member's_sign": {"agree": 4, "disagree": 0}, "on_each_pair's_order": {"agree": 6, "disagree": 0}, "mean_difference": -0.474, "mean_absolute_difference_as_percent_of_the_mean_size": 86.0, "mean_absolute_difference_in_changes_between_members_as_percent_of_their_mean_size": 30.5}, "one-shot HSE06 against r²SCAN+rVV10": {"on_each_member's_sign": {"agree": 3, "disagree": 1}, "on_each_pair's_order": {"agree": 6, "disagree": 0}, "mean_difference": 0.125, "mean_absolute_difference_as_percent_of_the_mean_size": 37.5, "mean_absolute_difference_in_changes_between_members_as_percent_of_their_mean_size": 32.2}, "HSE06 against r²SCAN+rVV10": {"on_each_member's_sign": {"agree": 3, "disagree": 1}, "on_each_pair's_order": {"agree": 6, "disagree": 0}, "mean_difference": 0.117, "mean_absolute_difference_as_percent_of_the_mean_size": 36.5, "mean_absolute_difference_in_changes_between_members_as_percent_of_their_mean_size": 31.7}}}, {"quantity": "the film's energy over the compound's usual crystal, against free H2O at 0 K, in meV per cation", "methods_and_checks": ["Single points, in VASP unless another code is named, on r²SCAN+rVV10 structures that the learned potential PET-MAD searched, at 0 K with static nuclei. One-shot HSE06 is HSE06's energy and levels on r²SCAN+rVV10's orbitals, without self-consistency. r²SCAN+rVV10's adsorption energies of water, with no vibrations, against 10 heats measured on oxides' powders: 39% off on average (our mark is 25%), and 10 are too large in size; the changes between them are 59% off (mark 50%), and 26 of 33 go the right way. This missed our marks. r²SCAN+rVV10's adsorption energies of water and ammonia, with no vibrations, against 6 from thermal desorption off single faces of TiO2 and MgO: 24% off on average (our mark is 25%), and 5 are too large in size; the changes between them are 40% off (mark 50%), and 6 of 6 go the right way. This met our marks. r²SCAN+rVV10's surface energies with water, against 7 measured on powders: 62% off on average (our mark is 25%), and 0 are too large in size; the changes between them are 92% off (mark 50%), and 13 of 17 go the right way. This missed our marks. A search with twice the effort, from another seed, found a lower form, by over 0.02 J/m², in 3 of 34 films with an ending or moved ions that keep their phase. The largest gain was 0.09 J/m², or 8% of their mean surface energy. The records give the forms so found, but a film with no such start may have missed as much."], "members": [{"member": "1 × (H2O taken up) on each face", "r²SCAN+rVV10": 171.7, "r²SCAN": 130.6, "PBEsol": 116.6, "LDA": 107.1, "one-shot HSE06": 126.9, "HSE06": 125.7}, {"member": "2 × (H2O taken up) on each face", "r²SCAN+rVV10": -9.8, "r²SCAN": -22.9, "PBEsol": -38.8, "LDA": -111.5, "one-shot HSE06": 10.3, "HSE06": 8.8}, {"member": "3 × (H2O taken up) on each face", "note": "Some of its molecules are on no cation, and its levels depend on how those are turned, so they aren't compared.", "r²SCAN+rVV10": -137.2, "r²SCAN": -132.4, "PBEsol": -162.0, "LDA": -291.3, "one-shot HSE06": -79.0, "HSE06": -81.4}, {"member": "4 × (H2O taken up) on each face", "note": "Some of its molecules are on no cation, and its levels depend on how those are turned, so they aren't compared.", "r²SCAN+rVV10": -285.4, "r²SCAN": -259.5, "PBEsol": -296.8, "LDA": -484.8, "one-shot HSE06": -181.8, "HSE06": -185.4}], "agreement": {"margin": 3.0, "all methods": {"on_each_member's_sign": {"agree": 3, "disagree": 1}, "on_each_pair's_order": {"agree": 6, "disagree": 0}}, "r²SCAN against r²SCAN+rVV10": {"on_each_member's_sign": {"agree": 4, "disagree": 0}, "on_each_pair's_order": {"agree": 6, "disagree": 0}, "mean_difference": -5.88, "mean_absolute_difference_as_percent_of_the_mean_size": 14.1, "mean_absolute_difference_in_changes_between_members_as_percent_of_their_mean_size": 14.6}, "PBEsol against r²SCAN+rVV10": {"on_each_member's_sign": {"agree": 4, "disagree": 0}, "on_each_pair's_order": {"agree": 6, "disagree": 0}, "mean_difference": -30.1, "mean_absolute_difference_as_percent_of_the_mean_size": 19.9, "mean_absolute_difference_in_changes_between_members_as_percent_of_their_mean_size": 9.0}, "LDA against r²SCAN+rVV10": {"on_each_member's_sign": {"agree": 4, "disagree": 0}, "on_each_pair's_order": {"agree": 6, "disagree": 0}, "mean_difference": -130.0, "mean_absolute_difference_as_percent_of_the_mean_size": 86.0, "mean_absolute_difference_in_changes_between_members_as_percent_of_their_mean_size": 30.5}, "one-shot HSE06 against r²SCAN+rVV10": {"on_each_member's_sign": {"agree": 3, "disagree": 1}, "on_each_pair's_order": {"agree": 6, "disagree": 0}, "mean_difference": 34.3, "mean_absolute_difference_as_percent_of_the_mean_size": 37.5, "mean_absolute_difference_in_changes_between_members_as_percent_of_their_mean_size": 32.2}, "HSE06 against r²SCAN+rVV10": {"on_each_member's_sign": {"agree": 3, "disagree": 1}, "on_each_pair's_order": {"agree": 6, "disagree": 0}, "mean_difference": 32.1, "mean_absolute_difference_as_percent_of_the_mean_size": 36.5, "mean_absolute_difference_in_changes_between_members_as_percent_of_their_mean_size": 31.7}}}, {"quantity": "the energy of the change from the bare film, against free H2O at 0 K, in eV for each (H2O taken up)", "methods_and_checks": ["Single points, in VASP unless another code is named, on r²SCAN+rVV10 structures that the learned potential PET-MAD searched, at 0 K with static nuclei. One-shot HSE06 is HSE06's energy and levels on r²SCAN+rVV10's orbitals, without self-consistency. r²SCAN+rVV10's adsorption energies of water, with no vibrations, against 10 heats measured on oxides' powders: 39% off on average (our mark is 25%), and 10 are too large in size; the changes between them are 59% off (mark 50%), and 26 of 33 go the right way. This missed our marks. r²SCAN+rVV10's adsorption energies of water and ammonia, with no vibrations, against 6 from thermal desorption off single faces of TiO2 and MgO: 24% off on average (our mark is 25%), and 5 are too large in size; the changes between them are 40% off (mark 50%), and 6 of 6 go the right way. This met our marks. r²SCAN+rVV10's surface energies with water, against 7 measured on powders: 62% off on average (our mark is 25%), and 0 are too large in size; the changes between them are 92% off (mark 50%), and 13 of 17 go the right way. This missed our marks. A search with twice the effort, from another seed, found a lower form, by over 0.02 J/m², in 3 of 34 films with an ending or moved ions that keep their phase. The largest gain was 0.09 J/m², or 8% of their mean surface energy. The records give the forms so found, but a film with no such start may have missed as much."], "members": [{"member": "1 × (H2O taken up) on each face", "r²SCAN+rVV10": -2.316, "r²SCAN": -2.125, "PBEsol": -2.097, "LDA": -2.629, "one-shot HSE06": -1.899, "HSE06": -1.898}, {"member": "2 × (H2O taken up) on each face", "r²SCAN+rVV10": -1.702, "r²SCAN": -1.523, "PBEsol": -1.514, "LDA": -1.97, "one-shot HSE06": -1.299, "HSE06": -1.3}, {"member": "3 × (H2O taken up) on each face", "note": "Some of its molecules are on no cation, and its levels depend on how those are turned, so they aren't compared.", "r²SCAN+rVV10": -1.39, "r²SCAN": -1.234, "PBEsol": -1.256, "LDA": -1.673, "one-shot HSE06": -1.045, "HSE06": -1.047}, {"member": "4 × (H2O taken up) on each face", "note": "Some of its molecules are on no cation, and its levels depend on how those are turned, so they aren't compared.", "r²SCAN+rVV10": -1.265, "r²SCAN": -1.116, "PBEsol": -1.144, "LDA": -1.545, "one-shot HSE06": -0.938, "HSE06": -0.941}], "agreement": {"margin": 0.03, "all methods": {"on_each_member's_sign": {"agree": 4, "disagree": 0}, "on_each_pair's_order": {"agree": 6, "disagree": 0}}, "r²SCAN against r²SCAN+rVV10": {"on_each_member's_sign": {"agree": 4, "disagree": 0}, "on_each_pair's_order": {"agree": 6, "disagree": 0}, "mean_difference": 0.169, "mean_absolute_difference_as_percent_of_the_mean_size": 10.1, "mean_absolute_difference_in_changes_between_members_as_percent_of_their_mean_size": 4.3}, "PBEsol against r²SCAN+rVV10": {"on_each_member's_sign": {"agree": 4, "disagree": 0}, "on_each_pair's_order": {"agree": 6, "disagree": 0}, "mean_difference": 0.165, "mean_absolute_difference_as_percent_of_the_mean_size": 9.9, "mean_absolute_difference_in_changes_between_members_as_percent_of_their_mean_size": 10.0}, "LDA against r²SCAN+rVV10": {"on_each_member's_sign": {"agree": 4, "disagree": 0}, "on_each_pair's_order": {"agree": 6, "disagree": 0}, "mean_difference": -0.286, "mean_absolute_difference_as_percent_of_the_mean_size": 17.1, "mean_absolute_difference_in_changes_between_members_as_percent_of_their_mean_size": 4.0}, "one-shot HSE06 against r²SCAN+rVV10": {"on_each_member's_sign": {"agree": 4, "disagree": 0}, "on_each_pair's_order": {"agree": 6, "disagree": 0}, "mean_difference": 0.373, "mean_absolute_difference_as_percent_of_the_mean_size": 22.4, "mean_absolute_difference_in_changes_between_members_as_percent_of_their_mean_size": 9.5}, "HSE06 against r²SCAN+rVV10": {"on_each_member's_sign": {"agree": 4, "disagree": 0}, "on_each_pair's_order": {"agree": 6, "disagree": 0}, "mean_difference": 0.372, "mean_absolute_difference_as_percent_of_the_mean_size": 22.3, "mean_absolute_difference_in_changes_between_members_as_percent_of_their_mean_size": 9.8}}}, {"quantity": "the mean surface energy of its two faces, against free HF at 0 K, in J/m²", "methods_and_checks": ["Single points, in VASP unless another code is named, on r²SCAN+rVV10 structures that the learned potential PET-MAD searched, at 0 K with static nuclei. One-shot HSE06 is HSE06's energy and levels on r²SCAN+rVV10's orbitals, without self-consistency. It hasn't been checked against measurements. A search with twice the effort, from another seed, found a lower form, by over 0.02 J/m², in 3 of 34 films with an ending or moved ions that keep their phase. The largest gain was 0.09 J/m², or 8% of their mean surface energy. The records give the forms so found, but a film with no such start may have missed as much."], "members": [{"member": "1 × (HF taken up) on each face", "r²SCAN+rVV10": 0.355, "r²SCAN": 0.181, "PBEsol": 0.184, "LDA": 0.185, "one-shot HSE06": 0.178, "HSE06": 0.175}, {"member": "2 × (HF taken up) on each face", "r²SCAN+rVV10": -0.692, "r²SCAN": -0.791, "PBEsol": -0.693, "LDA": -0.912, "one-shot HSE06": -0.678, "HSE06": -0.683}], "agreement": {"margin": 0.02, "all methods": {"on_each_member's_sign": {"agree": 2, "disagree": 0}, "on_each_pair's_order": {"agree": 1, "disagree": 0}}, "r²SCAN against r²SCAN+rVV10": {"on_each_member's_sign": {"agree": 2, "disagree": 0}, "on_each_pair's_order": {"agree": 1, "disagree": 0}, "mean_difference": -0.137, "mean_absolute_difference_as_percent_of_the_mean_size": 26.1, "mean_absolute_difference_in_changes_between_members_as_percent_of_their_mean_size": 7.2}, "PBEsol against r²SCAN+rVV10": {"on_each_member's_sign": {"agree": 2, "disagree": 0}, "on_each_pair's_order": {"agree": 1, "disagree": 0}, "mean_difference": -0.086, "mean_absolute_difference_as_percent_of_the_mean_size": 16.4, "mean_absolute_difference_in_changes_between_members_as_percent_of_their_mean_size": 16.2}, "LDA against r²SCAN+rVV10": {"on_each_member's_sign": {"agree": 2, "disagree": 0}, "on_each_pair's_order": {"agree": 1, "disagree": 0}, "mean_difference": -0.195, "mean_absolute_difference_as_percent_of_the_mean_size": 37.2, "mean_absolute_difference_in_changes_between_members_as_percent_of_their_mean_size": 4.8}, "one-shot HSE06 against r²SCAN+rVV10": {"on_each_member's_sign": {"agree": 2, "disagree": 0}, "on_each_pair's_order": {"agree": 1, "disagree": 0}, "mean_difference": -0.0815, "mean_absolute_difference_as_percent_of_the_mean_size": 18.2, "mean_absolute_difference_in_changes_between_members_as_percent_of_their_mean_size": 18.2}, "HSE06 against r²SCAN+rVV10": {"on_each_member's_sign": {"agree": 2, "disagree": 0}, "on_each_pair's_order": {"agree": 1, "disagree": 0}, "mean_difference": -0.0855, "mean_absolute_difference_as_percent_of_the_mean_size": 18.1, "mean_absolute_difference_in_changes_between_members_as_percent_of_their_mean_size": 18.1}}}, {"quantity": "the film's energy over the compound's usual crystal, against free HF at 0 K, in meV per cation", "methods_and_checks": ["Single points, in VASP unless another code is named, on r²SCAN+rVV10 structures that the learned potential PET-MAD searched, at 0 K with static nuclei. One-shot HSE06 is HSE06's energy and levels on r²SCAN+rVV10's orbitals, without self-consistency. It hasn't been checked against measurements. A search with twice the effort, from another seed, found a lower form, by over 0.02 J/m², in 3 of 34 films with an ending or moved ions that keep their phase. The largest gain was 0.09 J/m², or 8% of their mean surface energy. The records give the forms so found, but a film with no such start may have missed as much."], "members": [{"member": "1 × (HF taken up) on each face", "r²SCAN+rVV10": 97.5, "r²SCAN": 49.7, "PBEsol": 50.5, "LDA": 50.8, "one-shot HSE06": 48.8, "HSE06": 47.9}, {"member": "2 × (HF taken up) on each face", "r²SCAN+rVV10": -189.8, "r²SCAN": -216.9, "PBEsol": -189.9, "LDA": -250.1, "one-shot HSE06": -185.9, "HSE06": -187.2}], "agreement": {"margin": 3.0, "all methods": {"on_each_member's_sign": {"agree": 2, "disagree": 0}, "on_each_pair's_order": {"agree": 1, "disagree": 0}}, "r²SCAN against r²SCAN+rVV10": {"on_each_member's_sign": {"agree": 2, "disagree": 0}, "on_each_pair's_order": {"agree": 1, "disagree": 0}, "mean_difference": -37.4, "mean_absolute_difference_as_percent_of_the_mean_size": 26.1, "mean_absolute_difference_in_changes_between_members_as_percent_of_their_mean_size": 7.2}, "PBEsol against r²SCAN+rVV10": {"on_each_member's_sign": {"agree": 2, "disagree": 0}, "on_each_pair's_order": {"agree": 1, "disagree": 0}, "mean_difference": -23.5, "mean_absolute_difference_as_percent_of_the_mean_size": 16.4, "mean_absolute_difference_in_changes_between_members_as_percent_of_their_mean_size": 16.3}, "LDA against r²SCAN+rVV10": {"on_each_member's_sign": {"agree": 2, "disagree": 0}, "on_each_pair's_order": {"agree": 1, "disagree": 0}, "mean_difference": -53.5, "mean_absolute_difference_as_percent_of_the_mean_size": 37.2, "mean_absolute_difference_in_changes_between_members_as_percent_of_their_mean_size": 4.7}, "one-shot HSE06 against r²SCAN+rVV10": {"on_each_member's_sign": {"agree": 2, "disagree": 0}, "on_each_pair's_order": {"agree": 1, "disagree": 0}, "mean_difference": -22.4, "mean_absolute_difference_as_percent_of_the_mean_size": 18.3, "mean_absolute_difference_in_changes_between_members_as_percent_of_their_mean_size": 18.3}, "HSE06 against r²SCAN+rVV10": {"on_each_member's_sign": {"agree": 2, "disagree": 0}, "on_each_pair's_order": {"agree": 1, "disagree": 0}, "mean_difference": -23.5, "mean_absolute_difference_as_percent_of_the_mean_size": 18.2, "mean_absolute_difference_in_changes_between_members_as_percent_of_their_mean_size": 18.2}}}, {"quantity": "the energy of the change from the bare film, against free HF at 0 K, in eV for each (HF taken up)", "methods_and_checks": ["Single points, in VASP unless another code is named, on r²SCAN+rVV10 structures that the learned potential PET-MAD searched, at 0 K with static nuclei. One-shot HSE06 is HSE06's energy and levels on r²SCAN+rVV10's orbitals, without self-consistency. It hasn't been checked against measurements. A search with twice the effort, from another seed, found a lower form, by over 0.02 J/m², in 3 of 34 films with an ending or moved ions that keep their phase. The largest gain was 0.09 J/m², or 8% of their mean surface energy. The records give the forms so found, but a film with no such start may have missed as much."], "members": [{"member": "1 × (HF taken up) on each face", "r²SCAN+rVV10": -2.761, "r²SCAN": -2.61, "PBEsol": -2.493, "LDA": -2.967, "one-shot HSE06": -2.367, "HSE06": -2.365}, {"member": "2 × (HF taken up) on each face", "r²SCAN+rVV10": -2.242, "r²SCAN": -2.105, "PBEsol": -1.968, "LDA": -2.386, "one-shot HSE06": -1.888, "HSE06": -1.888}], "agreement": {"margin": 0.03, "all methods": {"on_each_member's_sign": {"agree": 2, "disagree": 0}, "on_each_pair's_order": {"agree": 1, "disagree": 0}}, "r²SCAN against r²SCAN+rVV10": {"on_each_member's_sign": {"agree": 2, "disagree": 0}, "on_each_pair's_order": {"agree": 1, "disagree": 0}, "mean_difference": 0.144, "mean_absolute_difference_as_percent_of_the_mean_size": 5.8, "mean_absolute_difference_in_changes_between_members_as_percent_of_their_mean_size": 2.7}, "PBEsol against r²SCAN+rVV10": {"on_each_member's_sign": {"agree": 2, "disagree": 0}, "on_each_pair's_order": {"agree": 1, "disagree": 0}, "mean_difference": 0.271, "mean_absolute_difference_as_percent_of_the_mean_size": 10.8, "mean_absolute_difference_in_changes_between_members_as_percent_of_their_mean_size": 1.2}, "LDA against r²SCAN+rVV10": {"on_each_member's_sign": {"agree": 2, "disagree": 0}, "on_each_pair's_order": {"agree": 1, "disagree": 0}, "mean_difference": -0.175, "mean_absolute_difference_as_percent_of_the_mean_size": 7.0, "mean_absolute_difference_in_changes_between_members_as_percent_of_their_mean_size": 11.9}, "one-shot HSE06 against r²SCAN+rVV10": {"on_each_member's_sign": {"agree": 2, "disagree": 0}, "on_each_pair's_order": {"agree": 1, "disagree": 0}, "mean_difference": 0.374, "mean_absolute_difference_as_percent_of_the_mean_size": 15.0, "mean_absolute_difference_in_changes_between_members_as_percent_of_their_mean_size": 7.7}, "HSE06 against r²SCAN+rVV10": {"on_each_member's_sign": {"agree": 2, "disagree": 0}, "on_each_pair's_order": {"agree": 1, "disagree": 0}, "mean_difference": 0.375, "mean_absolute_difference_as_percent_of_the_mean_size": 15.0, "mean_absolute_difference_in_changes_between_members_as_percent_of_their_mean_size": 8.1}}}, {"quantity": "the mean surface energy of its two faces, against free HCl at 0 K, in J/m²", "methods_and_checks": ["Single points, in VASP unless another code is named, on r²SCAN+rVV10 structures that the learned potential PET-MAD searched, at 0 K with static nuclei. One-shot HSE06 is HSE06's energy and levels on r²SCAN+rVV10's orbitals, without self-consistency. It hasn't been checked against measurements. A search with twice the effort, from another seed, found a lower form, by over 0.02 J/m², in 3 of 34 films with an ending or moved ions that keep their phase. The largest gain was 0.09 J/m², or 8% of their mean surface energy. The records give the forms so found, but a film with no such start may have missed as much."], "members": [{"member": "1 × (HCl taken up) on each face", "r²SCAN+rVV10": 0.655, "r²SCAN": 0.527, "PBEsol": 0.503, "LDA": 0.532, "one-shot HSE06": 0.462, "HSE06": 0.459}, {"member": "2 × (HCl taken up) on each face", "r²SCAN+rVV10": -0.072, "r²SCAN": -0.065, "PBEsol": -0.118, "LDA": -0.384, "one-shot HSE06": -0.02, "HSE06": -0.027}], "agreement": {"margin": 0.02, "all methods": {"on_each_member's_sign": {"agree": 1, "disagree": 0, "too_close_to_tell": 1}, "on_each_pair's_order": {"agree": 1, "disagree": 0}}, "r²SCAN against r²SCAN+rVV10": {"on_each_member's_sign": {"agree": 2, "disagree": 0}, "on_each_pair's_order": {"agree": 1, "disagree": 0}, "mean_difference": -0.0605, "mean_absolute_difference_as_percent_of_the_mean_size": 18.6, "mean_absolute_difference_in_changes_between_members_as_percent_of_their_mean_size": 18.6}, "PBEsol against r²SCAN+rVV10": {"on_each_member's_sign": {"agree": 2, "disagree": 0}, "on_each_pair's_order": {"agree": 1, "disagree": 0}, "mean_difference": -0.099, "mean_absolute_difference_as_percent_of_the_mean_size": 27.2, "mean_absolute_difference_in_changes_between_members_as_percent_of_their_mean_size": 14.6}, "LDA against r²SCAN+rVV10": {"on_each_member's_sign": {"agree": 2, "disagree": 0}, "on_each_pair's_order": {"agree": 1, "disagree": 0}, "mean_difference": -0.217, "mean_absolute_difference_as_percent_of_the_mean_size": 59.8, "mean_absolute_difference_in_changes_between_members_as_percent_of_their_mean_size": 26.0}, "one-shot HSE06 against r²SCAN+rVV10": {"on_each_member's_sign": {"agree": 1, "disagree": 0, "too_close_to_tell": 1}, "on_each_pair's_order": {"agree": 1, "disagree": 0}, "mean_difference": -0.0705, "mean_absolute_difference_as_percent_of_the_mean_size": 33.7, "mean_absolute_difference_in_changes_between_members_as_percent_of_their_mean_size": 33.7}, "HSE06 against r²SCAN+rVV10": {"on_each_member's_sign": {"agree": 2, "disagree": 0}, "on_each_pair's_order": {"agree": 1, "disagree": 0}, "mean_difference": -0.0755, "mean_absolute_difference_as_percent_of_the_mean_size": 33.1, "mean_absolute_difference_in_changes_between_members_as_percent_of_their_mean_size": 33.1}}}, {"quantity": "the film's energy over the compound's usual crystal, against free HCl at 0 K, in meV per cation", "methods_and_checks": ["Single points, in VASP unless another code is named, on r²SCAN+rVV10 structures that the learned potential PET-MAD searched, at 0 K with static nuclei. One-shot HSE06 is HSE06's energy and levels on r²SCAN+rVV10's orbitals, without self-consistency. It hasn't been checked against measurements. A search with twice the effort, from another seed, found a lower form, by over 0.02 J/m², in 3 of 34 films with an ending or moved ions that keep their phase. The largest gain was 0.09 J/m², or 8% of their mean surface energy. The records give the forms so found, but a film with no such start may have missed as much."], "members": [{"member": "1 × (HCl taken up) on each face", "r²SCAN+rVV10": 179.6, "r²SCAN": 144.4, "PBEsol": 138.0, "LDA": 145.9, "one-shot HSE06": 126.7, "HSE06": 125.8}, {"member": "2 × (HCl taken up) on each face", "r²SCAN+rVV10": -19.8, "r²SCAN": -18.0, "PBEsol": -32.4, "LDA": -105.3, "one-shot HSE06": -5.6, "HSE06": -7.5}], "agreement": {"margin": 3.0, "all methods": {"on_each_member's_sign": {"agree": 2, "disagree": 0}, "on_each_pair's_order": {"agree": 1, "disagree": 0}}, "r²SCAN against r²SCAN+rVV10": {"on_each_member's_sign": {"agree": 2, "disagree": 0}, "on_each_pair's_order": {"agree": 1, "disagree": 0}, "mean_difference": -16.7, "mean_absolute_difference_as_percent_of_the_mean_size": 18.6, "mean_absolute_difference_in_changes_between_members_as_percent_of_their_mean_size": 18.6}, "PBEsol against r²SCAN+rVV10": {"on_each_member's_sign": {"agree": 2, "disagree": 0}, "on_each_pair's_order": {"agree": 1, "disagree": 0}, "mean_difference": -27.1, "mean_absolute_difference_as_percent_of_the_mean_size": 27.2, "mean_absolute_difference_in_changes_between_members_as_percent_of_their_mean_size": 14.5}, "LDA against r²SCAN+rVV10": {"on_each_member's_sign": {"agree": 2, "disagree": 0}, "on_each_pair's_order": {"agree": 1, "disagree": 0}, "mean_difference": -59.6, "mean_absolute_difference_as_percent_of_the_mean_size": 59.8, "mean_absolute_difference_in_changes_between_members_as_percent_of_their_mean_size": 26.0}, "one-shot HSE06 against r²SCAN+rVV10": {"on_each_member's_sign": {"agree": 2, "disagree": 0}, "on_each_pair's_order": {"agree": 1, "disagree": 0}, "mean_difference": -19.3, "mean_absolute_difference_as_percent_of_the_mean_size": 33.7, "mean_absolute_difference_in_changes_between_members_as_percent_of_their_mean_size": 33.7}, "HSE06 against r²SCAN+rVV10": {"on_each_member's_sign": {"agree": 2, "disagree": 0}, "on_each_pair's_order": {"agree": 1, "disagree": 0}, "mean_difference": -20.8, "mean_absolute_difference_as_percent_of_the_mean_size": 33.1, "mean_absolute_difference_in_changes_between_members_as_percent_of_their_mean_size": 33.1}}}, {"quantity": "the energy of the change from the bare film, against free HCl at 0 K, in eV for each (HCl taken up)", "methods_and_checks": ["Single points, in VASP unless another code is named, on r²SCAN+rVV10 structures that the learned potential PET-MAD searched, at 0 K with static nuclei. One-shot HSE06 is HSE06's energy and levels on r²SCAN+rVV10's orbitals, without self-consistency. It hasn't been checked against measurements. A search with twice the effort, from another seed, found a lower form, by over 0.02 J/m², in 3 of 34 films with an ending or moved ions that keep their phase. The largest gain was 0.09 J/m², or 8% of their mean surface energy. The records give the forms so found, but a film with no such start may have missed as much."], "members": [{"member": "1 × (HCl taken up) on each face", "r²SCAN+rVV10": -2.268, "r²SCAN": -2.042, "PBEsol": -1.968, "LDA": -2.396, "one-shot HSE06": -1.9, "HSE06": -1.898}, {"member": "2 × (HCl taken up) on each face", "r²SCAN+rVV10": -1.732, "r²SCAN": -1.508, "PBEsol": -1.495, "LDA": -1.951, "one-shot HSE06": -1.347, "HSE06": -1.349}], "agreement": {"margin": 0.03, "all methods": {"on_each_member's_sign": {"agree": 2, "disagree": 0}, "on_each_pair's_order": {"agree": 1, "disagree": 0}}, "r²SCAN against r²SCAN+rVV10": {"on_each_member's_sign": {"agree": 2, "disagree": 0}, "on_each_pair's_order": {"agree": 1, "disagree": 0}, "mean_difference": 0.225, "mean_absolute_difference_as_percent_of_the_mean_size": 11.2, "mean_absolute_difference_in_changes_between_members_as_percent_of_their_mean_size": 0.4}, "PBEsol against r²SCAN+rVV10": {"on_each_member's_sign": {"agree": 2, "disagree": 0}, "on_each_pair's_order": {"agree": 1, "disagree": 0}, "mean_difference": 0.268, "mean_absolute_difference_as_percent_of_the_mean_size": 13.4, "mean_absolute_difference_in_changes_between_members_as_percent_of_their_mean_size": 11.8}, "LDA against r²SCAN+rVV10": {"on_each_member's_sign": {"agree": 2, "disagree": 0}, "on_each_pair's_order": {"agree": 1, "disagree": 0}, "mean_difference": -0.174, "mean_absolute_difference_as_percent_of_the_mean_size": 8.7, "mean_absolute_difference_in_changes_between_members_as_percent_of_their_mean_size": 17.0}, "one-shot HSE06 against r²SCAN+rVV10": {"on_each_member's_sign": {"agree": 2, "disagree": 0}, "on_each_pair's_order": {"agree": 1, "disagree": 0}, "mean_difference": 0.376, "mean_absolute_difference_as_percent_of_the_mean_size": 18.8, "mean_absolute_difference_in_changes_between_members_as_percent_of_their_mean_size": 3.2}, "HSE06 against r²SCAN+rVV10": {"on_each_member's_sign": {"agree": 2, "disagree": 0}, "on_each_pair's_order": {"agree": 1, "disagree": 0}, "mean_difference": 0.376, "mean_absolute_difference_as_percent_of_the_mean_size": 18.8, "mean_absolute_difference_in_changes_between_members_as_percent_of_their_mean_size": 2.4}}}, {"quantity": "the mean surface energy of its two faces, against free NH3 at 0 K, in J/m²", "methods_and_checks": ["Single points, in VASP unless another code is named, on r²SCAN+rVV10 structures that the learned potential PET-MAD searched, at 0 K with static nuclei. One-shot HSE06 is HSE06's energy and levels on r²SCAN+rVV10's orbitals, without self-consistency. r²SCAN+rVV10's adsorption energies of water, with no vibrations, against 10 heats measured on oxides' powders: 39% off on average (our mark is 25%), and 10 are too large in size; the changes between them are 59% off (mark 50%), and 26 of 33 go the right way. This missed our marks. r²SCAN+rVV10's adsorption energies of water and ammonia, with no vibrations, against 6 from thermal desorption off single faces of TiO2 and MgO: 24% off on average (our mark is 25%), and 5 are too large in size; the changes between them are 40% off (mark 50%), and 6 of 6 go the right way. This met our marks. r²SCAN+rVV10's surface energies with water, against 7 measured on powders: 62% off on average (our mark is 25%), and 0 are too large in size; the changes between them are 92% off (mark 50%), and 13 of 17 go the right way. This missed our marks. A search with twice the effort, from another seed, found a lower form, by over 0.02 J/m², in 3 of 34 films with an ending or moved ions that keep their phase. The largest gain was 0.09 J/m², or 8% of their mean surface energy. The records give the forms so found, but a film with no such start may have missed as much."], "members": [{"member": "1 × (NH3 taken up) on each face", "r²SCAN+rVV10": 1.002, "r²SCAN": 0.877, "PBEsol": 0.761, "LDA": 0.716, "one-shot HSE06": 0.839, "HSE06": 0.834}, {"member": "2 × (NH3 taken up) on each face", "note": "The first empty level of the film lies so near the vacuum's that it may be a state of the vacuum.", "r²SCAN+rVV10": 0.452, "r²SCAN": 0.442, "PBEsol": 0.313, "LDA": 0.034, "one-shot HSE06": 0.518, "HSE06": 0.512}], "agreement": {"margin": 0.02, "all methods": {"on_each_member's_sign": {"agree": 2, "disagree": 0}, "on_each_pair's_order": {"agree": 1, "disagree": 0}}, "r²SCAN against r²SCAN+rVV10": {"on_each_member's_sign": {"agree": 2, "disagree": 0}, "on_each_pair's_order": {"agree": 1, "disagree": 0}, "mean_difference": -0.0675, "mean_absolute_difference_as_percent_of_the_mean_size": 9.3, "mean_absolute_difference_in_changes_between_members_as_percent_of_their_mean_size": 20.9}, "PBEsol against r²SCAN+rVV10": {"on_each_member's_sign": {"agree": 2, "disagree": 0}, "on_each_pair's_order": {"agree": 1, "disagree": 0}, "mean_difference": -0.19, "mean_absolute_difference_as_percent_of_the_mean_size": 26.1, "mean_absolute_difference_in_changes_between_members_as_percent_of_their_mean_size": 18.5}, "LDA against r²SCAN+rVV10": {"on_each_member's_sign": {"agree": 2, "disagree": 0}, "on_each_pair's_order": {"agree": 1, "disagree": 0}, "mean_difference": -0.352, "mean_absolute_difference_as_percent_of_the_mean_size": 48.4, "mean_absolute_difference_in_changes_between_members_as_percent_of_their_mean_size": 24.0}, "one-shot HSE06 against r²SCAN+rVV10": {"on_each_member's_sign": {"agree": 2, "disagree": 0}, "on_each_pair's_order": {"agree": 1, "disagree": 0}, "mean_difference": -0.0485, "mean_absolute_difference_as_percent_of_the_mean_size": 15.7, "mean_absolute_difference_in_changes_between_members_as_percent_of_their_mean_size": 41.6}, "HSE06 against r²SCAN+rVV10": {"on_each_member's_sign": {"agree": 2, "disagree": 0}, "on_each_pair's_order": {"agree": 1, "disagree": 0}, "mean_difference": -0.054, "mean_absolute_difference_as_percent_of_the_mean_size": 15.7, "mean_absolute_difference_in_changes_between_members_as_percent_of_their_mean_size": 41.5}}}, {"quantity": "the film's energy over the compound's usual crystal, against free NH3 at 0 K, in meV per cation", "methods_and_checks": ["Single points, in VASP unless another code is named, on r²SCAN+rVV10 structures that the learned potential PET-MAD searched, at 0 K with static nuclei. One-shot HSE06 is HSE06's energy and levels on r²SCAN+rVV10's orbitals, without self-consistency. r²SCAN+rVV10's adsorption energies of water, with no vibrations, against 10 heats measured on oxides' powders: 39% off on average (our mark is 25%), and 10 are too large in size; the changes between them are 59% off (mark 50%), and 26 of 33 go the right way. This missed our marks. r²SCAN+rVV10's adsorption energies of water and ammonia, with no vibrations, against 6 from thermal desorption off single faces of TiO2 and MgO: 24% off on average (our mark is 25%), and 5 are too large in size; the changes between them are 40% off (mark 50%), and 6 of 6 go the right way. This met our marks. r²SCAN+rVV10's surface energies with water, against 7 measured on powders: 62% off on average (our mark is 25%), and 0 are too large in size; the changes between them are 92% off (mark 50%), and 13 of 17 go the right way. This missed our marks. A search with twice the effort, from another seed, found a lower form, by over 0.02 J/m², in 3 of 34 films with an ending or moved ions that keep their phase. The largest gain was 0.09 J/m², or 8% of their mean surface energy. The records give the forms so found, but a film with no such start may have missed as much."], "members": [{"member": "1 × (NH3 taken up) on each face", "r²SCAN+rVV10": 274.9, "r²SCAN": 240.6, "PBEsol": 208.8, "LDA": 196.3, "one-shot HSE06": 230.1, "HSE06": 228.7}, {"member": "2 × (NH3 taken up) on each face", "note": "The first empty level of the film lies so near the vacuum's that it may be a state of the vacuum.", "r²SCAN+rVV10": 124.0, "r²SCAN": 121.1, "PBEsol": 85.8, "LDA": 9.3, "one-shot HSE06": 142.2, "HSE06": 140.4}], "agreement": {"margin": 3.0, "all methods": {"on_each_member's_sign": {"agree": 2, "disagree": 0}, "on_each_pair's_order": {"agree": 1, "disagree": 0}}, "r²SCAN against r²SCAN+rVV10": {"on_each_member's_sign": {"agree": 2, "disagree": 0}, "on_each_pair's_order": {"agree": 1, "disagree": 0}, "mean_difference": -18.6, "mean_absolute_difference_as_percent_of_the_mean_size": 9.3, "mean_absolute_difference_in_changes_between_members_as_percent_of_their_mean_size": 20.8}, "PBEsol against r²SCAN+rVV10": {"on_each_member's_sign": {"agree": 2, "disagree": 0}, "on_each_pair's_order": {"agree": 1, "disagree": 0}, "mean_difference": -52.1, "mean_absolute_difference_as_percent_of_the_mean_size": 26.1, "mean_absolute_difference_in_changes_between_members_as_percent_of_their_mean_size": 18.5}, "LDA against r²SCAN+rVV10": {"on_each_member's_sign": {"agree": 2, "disagree": 0}, "on_each_pair's_order": {"agree": 1, "disagree": 0}, "mean_difference": -96.6, "mean_absolute_difference_as_percent_of_the_mean_size": 48.5, "mean_absolute_difference_in_changes_between_members_as_percent_of_their_mean_size": 23.9}, "one-shot HSE06 against r²SCAN+rVV10": {"on_each_member's_sign": {"agree": 2, "disagree": 0}, "on_each_pair's_order": {"agree": 1, "disagree": 0}, "mean_difference": -13.3, "mean_absolute_difference_as_percent_of_the_mean_size": 15.8, "mean_absolute_difference_in_changes_between_members_as_percent_of_their_mean_size": 41.7}, "HSE06 against r²SCAN+rVV10": {"on_each_member's_sign": {"agree": 2, "disagree": 0}, "on_each_pair's_order": {"agree": 1, "disagree": 0}, "mean_difference": -14.9, "mean_absolute_difference_as_percent_of_the_mean_size": 15.7, "mean_absolute_difference_in_changes_between_members_as_percent_of_their_mean_size": 41.5}}}, {"quantity": "the energy of the change from the bare film, against free NH3 at 0 K, in eV for each (NH3 taken up)", "methods_and_checks": ["Single points, in VASP unless another code is named, on r²SCAN+rVV10 structures that the learned potential PET-MAD searched, at 0 K with static nuclei. One-shot HSE06 is HSE06's energy and levels on r²SCAN+rVV10's orbitals, without self-consistency. r²SCAN+rVV10's adsorption energies of water, with no vibrations, against 10 heats measured on oxides' powders: 39% off on average (our mark is 25%), and 10 are too large in size; the changes between them are 59% off (mark 50%), and 26 of 33 go the right way. This missed our marks. r²SCAN+rVV10's adsorption energies of water and ammonia, with no vibrations, against 6 from thermal desorption off single faces of TiO2 and MgO: 24% off on average (our mark is 25%), and 5 are too large in size; the changes between them are 40% off (mark 50%), and 6 of 6 go the right way. This met our marks. r²SCAN+rVV10's surface energies with water, against 7 measured on powders: 62% off on average (our mark is 25%), and 0 are too large in size; the changes between them are 92% off (mark 50%), and 13 of 17 go the right way. This missed our marks. A search with twice the effort, from another seed, found a lower form, by over 0.02 J/m², in 3 of 34 films with an ending or moved ions that keep their phase. The largest gain was 0.09 J/m², or 8% of their mean surface energy. The records give the forms so found, but a film with no such start may have missed as much."], "members": [{"member": "1 × (NH3 taken up) on each face", "r²SCAN+rVV10": -1.697, "r²SCAN": -1.464, "PBEsol": -1.543, "LDA": -2.094, "one-shot HSE06": -1.28, "HSE06": -1.28}, {"member": "2 × (NH3 taken up) on each face", "note": "The first empty level of the film lies so near the vacuum's that it may be a state of the vacuum.", "r²SCAN+rVV10": -1.301, "r²SCAN": -1.091, "PBEsol": -1.14, "LDA": -1.608, "one-shot HSE06": -0.904, "HSE06": -0.905}], "agreement": {"margin": 0.03, "all methods": {"on_each_member's_sign": {"agree": 2, "disagree": 0}, "on_each_pair's_order": {"agree": 1, "disagree": 0}}, "r²SCAN against r²SCAN+rVV10": {"on_each_member's_sign": {"agree": 2, "disagree": 0}, "on_each_pair's_order": {"agree": 1, "disagree": 0}, "mean_difference": 0.222, "mean_absolute_difference_as_percent_of_the_mean_size": 14.8, "mean_absolute_difference_in_changes_between_members_as_percent_of_their_mean_size": 5.8}, "PBEsol against r²SCAN+rVV10": {"on_each_member's_sign": {"agree": 2, "disagree": 0}, "on_each_pair's_order": {"agree": 1, "disagree": 0}, "mean_difference": 0.158, "mean_absolute_difference_as_percent_of_the_mean_size": 10.5, "mean_absolute_difference_in_changes_between_members_as_percent_of_their_mean_size": 1.8}, "LDA against r²SCAN+rVV10": {"on_each_member's_sign": {"agree": 2, "disagree": 0}, "on_each_pair's_order": {"agree": 1, "disagree": 0}, "mean_difference": -0.352, "mean_absolute_difference_as_percent_of_the_mean_size": 23.5, "mean_absolute_difference_in_changes_between_members_as_percent_of_their_mean_size": 22.7}, "one-shot HSE06 against r²SCAN+rVV10": {"on_each_member's_sign": {"agree": 2, "disagree": 0}, "on_each_pair's_order": {"agree": 1, "disagree": 0}, "mean_difference": 0.407, "mean_absolute_difference_as_percent_of_the_mean_size": 27.2, "mean_absolute_difference_in_changes_between_members_as_percent_of_their_mean_size": 5.1}, "HSE06 against r²SCAN+rVV10": {"on_each_member's_sign": {"agree": 2, "disagree": 0}, "on_each_pair's_order": {"agree": 1, "disagree": 0}, "mean_difference": 0.406, "mean_absolute_difference_as_percent_of_the_mean_size": 27.1, "mean_absolute_difference_in_changes_between_members_as_percent_of_their_mean_size": 5.3}}}, {"quantity": "the mean surface energy of its two faces, against free HF and H2O at 0 K, in J/m²", "methods_and_checks": ["Single points, in VASP unless another code is named, on r²SCAN+rVV10 structures that the learned potential PET-MAD searched, at 0 K with static nuclei. One-shot HSE06 is HSE06's energy and levels on r²SCAN+rVV10's orbitals, without self-consistency. It hasn't been checked against measurements. A search with twice the effort, from another seed, found a lower form, by over 0.02 J/m², in 3 of 34 films with an ending or moved ions that keep their phase. The largest gain was 0.09 J/m², or 8% of their mean surface energy. The records give the forms so found, but a film with no such start may have missed as much."], "members": [{"member": "1 × (O replaced by 2 F) on each face", "r²SCAN+rVV10": 0.183, "r²SCAN": -0.012, "PBEsol": 0.06, "LDA": 0.102, "one-shot HSE06": -0.015, "HSE06": -0.017}, {"member": "2 × (O replaced by 2 F) on each face", "r²SCAN+rVV10": -0.94, "r²SCAN": -1.092, "PBEsol": -0.896, "LDA": -1.016, "one-shot HSE06": -0.96, "HSE06": -0.963}], "agreement": {"margin": 0.02, "all methods": {"on_each_member's_sign": {"agree": 1, "disagree": 0, "too_close_to_tell": 1}, "on_each_pair's_order": {"agree": 1, "disagree": 0}}, "r²SCAN against r²SCAN+rVV10": {"on_each_member's_sign": {"agree": 1, "disagree": 0, "too_close_to_tell": 1}, "on_each_pair's_order": {"agree": 1, "disagree": 0}, "mean_difference": -0.174, "mean_absolute_difference_as_percent_of_the_mean_size": 30.9, "mean_absolute_difference_in_changes_between_members_as_percent_of_their_mean_size": 3.8}, "PBEsol against r²SCAN+rVV10": {"on_each_member's_sign": {"agree": 2, "disagree": 0}, "on_each_pair's_order": {"agree": 1, "disagree": 0}, "mean_difference": -0.0395, "mean_absolute_difference_as_percent_of_the_mean_size": 14.9, "mean_absolute_difference_in_changes_between_members_as_percent_of_their_mean_size": 14.9}, "LDA against r²SCAN+rVV10": {"on_each_member's_sign": {"agree": 2, "disagree": 0}, "on_each_pair's_order": {"agree": 1, "disagree": 0}, "mean_difference": -0.0785, "mean_absolute_difference_as_percent_of_the_mean_size": 14.0, "mean_absolute_difference_in_changes_between_members_as_percent_of_their_mean_size": 0.4}, "one-shot HSE06 against r²SCAN+rVV10": {"on_each_member's_sign": {"agree": 1, "disagree": 0, "too_close_to_tell": 1}, "on_each_pair's_order": {"agree": 1, "disagree": 0}, "mean_difference": -0.109, "mean_absolute_difference_as_percent_of_the_mean_size": 19.4, "mean_absolute_difference_in_changes_between_members_as_percent_of_their_mean_size": 15.9}, "HSE06 against r²SCAN+rVV10": {"on_each_member's_sign": {"agree": 1, "disagree": 0, "too_close_to_tell": 1}, "on_each_pair's_order": {"agree": 1, "disagree": 0}, "mean_difference": -0.112, "mean_absolute_difference_as_percent_of_the_mean_size": 19.9, "mean_absolute_difference_in_changes_between_members_as_percent_of_their_mean_size": 15.8}}}, {"quantity": "the film's energy over the compound's usual crystal, against free HF and H2O at 0 K, in meV per cation", "methods_and_checks": ["Single points, in VASP unless another code is named, on r²SCAN+rVV10 structures that the learned potential PET-MAD searched, at 0 K with static nuclei. One-shot HSE06 is HSE06's energy and levels on r²SCAN+rVV10's orbitals, without self-consistency. It hasn't been checked against measurements. A search with twice the effort, from another seed, found a lower form, by over 0.02 J/m², in 3 of 34 films with an ending or moved ions that keep their phase. The largest gain was 0.09 J/m², or 8% of their mean surface energy. The records give the forms so found, but a film with no such start may have missed as much."], "members": [{"member": "1 × (O replaced by 2 F) on each face", "r²SCAN+rVV10": 50.3, "r²SCAN": -3.2, "PBEsol": 16.5, "LDA": 27.9, "one-shot HSE06": -4.1, "HSE06": -4.8}, {"member": "2 × (O replaced by 2 F) on each face", "r²SCAN+rVV10": -257.8, "r²SCAN": -299.6, "PBEsol": -245.6, "LDA": -278.6, "one-shot HSE06": -263.1, "HSE06": -264.2}], "agreement": {"margin": 3.0, "all methods": {"on_each_member's_sign": {"agree": 1, "disagree": 1}, "on_each_pair's_order": {"agree": 1, "disagree": 0}}, "r²SCAN against r²SCAN+rVV10": {"on_each_member's_sign": {"agree": 1, "disagree": 1}, "on_each_pair's_order": {"agree": 1, "disagree": 0}, "mean_difference": -47.7, "mean_absolute_difference_as_percent_of_the_mean_size": 30.9, "mean_absolute_difference_in_changes_between_members_as_percent_of_their_mean_size": 3.8}, "PBEsol against r²SCAN+rVV10": {"on_each_member's_sign": {"agree": 2, "disagree": 0}, "on_each_pair's_order": {"agree": 1, "disagree": 0}, "mean_difference": -10.8, "mean_absolute_difference_as_percent_of_the_mean_size": 14.9, "mean_absolute_difference_in_changes_between_members_as_percent_of_their_mean_size": 14.9}, "LDA against r²SCAN+rVV10": {"on_each_member's_sign": {"agree": 2, "disagree": 0}, "on_each_pair's_order": {"agree": 1, "disagree": 0}, "mean_difference": -21.6, "mean_absolute_difference_as_percent_of_the_mean_size": 14.0, "mean_absolute_difference_in_changes_between_members_as_percent_of_their_mean_size": 0.5}, "one-shot HSE06 against r²SCAN+rVV10": {"on_each_member's_sign": {"agree": 1, "disagree": 1}, "on_each_pair's_order": {"agree": 1, "disagree": 0}, "mean_difference": -29.9, "mean_absolute_difference_as_percent_of_the_mean_size": 19.4, "mean_absolute_difference_in_changes_between_members_as_percent_of_their_mean_size": 15.9}, "HSE06 against r²SCAN+rVV10": {"on_each_member's_sign": {"agree": 1, "disagree": 1}, "on_each_pair's_order": {"agree": 1, "disagree": 0}, "mean_difference": -30.7, "mean_absolute_difference_as_percent_of_the_mean_size": 20.0, "mean_absolute_difference_in_changes_between_members_as_percent_of_their_mean_size": 15.8}}}, {"quantity": "the energy of the change from the bare film, against free HF and H2O at 0 K, in eV for each (O replaced by 2 F)", "methods_and_checks": ["Single points, in VASP unless another code is named, on r²SCAN+rVV10 structures that the learned potential PET-MAD searched, at 0 K with static nuclei. One-shot HSE06 is HSE06's energy and levels on r²SCAN+rVV10's orbitals, without self-consistency. It hasn't been checked against measurements. A search with twice the effort, from another seed, found a lower form, by over 0.02 J/m², in 3 of 34 films with an ending or moved ions that keep their phase. The largest gain was 0.09 J/m², or 8% of their mean surface energy. The records give the forms so found, but a film with no such start may have missed as much."], "members": [{"member": "1 × (O replaced by 2 F) on each face", "r²SCAN+rVV10": -3.044, "r²SCAN": -2.927, "PBEsol": -2.697, "LDA": -3.104, "one-shot HSE06": -2.685, "HSE06": -2.681}, {"member": "2 × (O replaced by 2 F) on each face", "r²SCAN+rVV10": -2.446, "r²SCAN": -2.353, "PBEsol": -2.135, "LDA": -2.471, "one-shot HSE06": -2.119, "HSE06": -2.119}], "agreement": {"margin": 0.03, "all methods": {"on_each_member's_sign": {"agree": 2, "disagree": 0}, "on_each_pair's_order": {"agree": 1, "disagree": 0}}, "r²SCAN against r²SCAN+rVV10": {"on_each_member's_sign": {"agree": 2, "disagree": 0}, "on_each_pair's_order": {"agree": 1, "disagree": 0}, "mean_difference": 0.105, "mean_absolute_difference_as_percent_of_the_mean_size": 3.8, "mean_absolute_difference_in_changes_between_members_as_percent_of_their_mean_size": 4.0}, "PBEsol against r²SCAN+rVV10": {"on_each_member's_sign": {"agree": 2, "disagree": 0}, "on_each_pair's_order": {"agree": 1, "disagree": 0}, "mean_difference": 0.329, "mean_absolute_difference_as_percent_of_the_mean_size": 12.0, "mean_absolute_difference_in_changes_between_members_as_percent_of_their_mean_size": 6.0}, "LDA against r²SCAN+rVV10": {"on_each_member's_sign": {"agree": 2, "disagree": 0}, "on_each_pair's_order": {"agree": 1, "disagree": 0}, "mean_difference": -0.0425, "mean_absolute_difference_as_percent_of_the_mean_size": 1.5, "mean_absolute_difference_in_changes_between_members_as_percent_of_their_mean_size": 5.9}, "one-shot HSE06 against r²SCAN+rVV10": {"on_each_member's_sign": {"agree": 2, "disagree": 0}, "on_each_pair's_order": {"agree": 1, "disagree": 0}, "mean_difference": 0.343, "mean_absolute_difference_as_percent_of_the_mean_size": 12.5, "mean_absolute_difference_in_changes_between_members_as_percent_of_their_mean_size": 5.4}, "HSE06 against r²SCAN+rVV10": {"on_each_member's_sign": {"agree": 2, "disagree": 0}, "on_each_pair's_order": {"agree": 1, "disagree": 0}, "mean_difference": 0.345, "mean_absolute_difference_as_percent_of_the_mean_size": 12.6, "mean_absolute_difference_in_changes_between_members_as_percent_of_their_mean_size": 6.0}}}, {"quantity": "the mean surface energy of its two faces, against free NH3 and H2O at 0 K, in J/m²", "methods_and_checks": ["Single points, in VASP unless another code is named, on r²SCAN+rVV10 structures that the learned potential PET-MAD searched, at 0 K with static nuclei. One-shot HSE06 is HSE06's energy and levels on r²SCAN+rVV10's orbitals, without self-consistency. It hasn't been checked against measurements. A search with twice the effort, from another seed, found a lower form, by over 0.02 J/m², in 3 of 34 films with an ending or moved ions that keep their phase. The largest gain was 0.09 J/m², or 8% of their mean surface energy. The records give the forms so found, but a film with no such start may have missed as much."], "members": [{"member": "1 × (O replaced by NH) on each face", "r²SCAN+rVV10": 2.666, "r²SCAN": 2.422, "PBEsol": 2.302, "LDA": 2.576, "one-shot HSE06": 2.229, "HSE06": 2.223}, {"member": "2 × (O replaced by NH) on each face", "r²SCAN+rVV10": 3.27, "r²SCAN": 3.054, "PBEsol": 2.804, "LDA": 3.058, "one-shot HSE06": 2.777, "HSE06": 2.77}, {"member": "1 × (3 O replaced by 2 N) on each face", "r²SCAN+rVV10": 5.41, "r²SCAN": 5.101, "PBEsol": 4.696, "LDA": 5.225, "one-shot HSE06": 4.653, "HSE06": 4.644}], "agreement": {"margin": 0.02, "all methods": {"on_each_member's_sign": {"agree": 3, "disagree": 0}, "on_each_pair's_order": {"agree": 3, "disagree": 0}}, "r²SCAN against r²SCAN+rVV10": {"on_each_member's_sign": {"agree": 3, "disagree": 0}, "on_each_pair's_order": {"agree": 3, "disagree": 0}, "mean_difference": -0.256, "mean_absolute_difference_as_percent_of_the_mean_size": 6.8, "mean_absolute_difference_in_changes_between_members_as_percent_of_their_mean_size": 3.4}, "PBEsol against r²SCAN+rVV10": {"on_each_member's_sign": {"agree": 3, "disagree": 0}, "on_each_pair's_order": {"agree": 3, "disagree": 0}, "mean_difference": -0.515, "mean_absolute_difference_as_percent_of_the_mean_size": 13.6, "mean_absolute_difference_in_changes_between_members_as_percent_of_their_mean_size": 12.8}, "LDA against r²SCAN+rVV10": {"on_each_member's_sign": {"agree": 3, "disagree": 0}, "on_each_pair's_order": {"agree": 3, "disagree": 0}, "mean_difference": -0.162, "mean_absolute_difference_as_percent_of_the_mean_size": 4.3, "mean_absolute_difference_in_changes_between_members_as_percent_of_their_mean_size": 4.4}, "one-shot HSE06 against r²SCAN+rVV10": {"on_each_member's_sign": {"agree": 3, "disagree": 0}, "on_each_pair's_order": {"agree": 3, "disagree": 0}, "mean_difference": -0.562, "mean_absolute_difference_as_percent_of_the_mean_size": 14.9, "mean_absolute_difference_in_changes_between_members_as_percent_of_their_mean_size": 11.7}, "HSE06 against r²SCAN+rVV10": {"on_each_member's_sign": {"agree": 3, "disagree": 0}, "on_each_pair's_order": {"agree": 3, "disagree": 0}, "mean_difference": -0.57, "mean_absolute_difference_as_percent_of_the_mean_size": 15.1, "mean_absolute_difference_in_changes_between_members_as_percent_of_their_mean_size": 11.8}}}, {"quantity": "the film's energy over the compound's usual crystal, against free NH3 and H2O at 0 K, in meV per cation", "methods_and_checks": ["Single points, in VASP unless another code is named, on r²SCAN+rVV10 structures that the learned potential PET-MAD searched, at 0 K with static nuclei. One-shot HSE06 is HSE06's energy and levels on r²SCAN+rVV10's orbitals, without self-consistency. It hasn't been checked against measurements. A search with twice the effort, from another seed, found a lower form, by over 0.02 J/m², in 3 of 34 films with an ending or moved ions that keep their phase. The largest gain was 0.09 J/m², or 8% of their mean surface energy. The records give the forms so found, but a film with no such start may have missed as much."], "members": [{"member": "1 × (O replaced by NH) on each face", "r²SCAN+rVV10": 731.0, "r²SCAN": 664.3, "PBEsol": 631.3, "LDA": 706.5, "one-shot HSE06": 611.2, "HSE06": 609.5}, {"member": "2 × (O replaced by NH) on each face", "r²SCAN+rVV10": 896.8, "r²SCAN": 837.6, "PBEsol": 769.0, "LDA": 838.8, "one-shot HSE06": 761.5, "HSE06": 759.6}, {"member": "1 × (3 O replaced by 2 N) on each face", "r²SCAN+rVV10": 1483.7, "r²SCAN": 1398.8, "PBEsol": 1287.9, "LDA": 1432.9, "one-shot HSE06": 1276.0, "HSE06": 1273.8}], "agreement": {"margin": 3.0, "all methods": {"on_each_member's_sign": {"agree": 3, "disagree": 0}, "on_each_pair's_order": {"agree": 3, "disagree": 0}}, "r²SCAN against r²SCAN+rVV10": {"on_each_member's_sign": {"agree": 3, "disagree": 0}, "on_each_pair's_order": {"agree": 3, "disagree": 0}, "mean_difference": -70.3, "mean_absolute_difference_as_percent_of_the_mean_size": 6.8, "mean_absolute_difference_in_changes_between_members_as_percent_of_their_mean_size": 3.4}, "PBEsol against r²SCAN+rVV10": {"on_each_member's_sign": {"agree": 3, "disagree": 0}, "on_each_pair's_order": {"agree": 3, "disagree": 0}, "mean_difference": -141.0, "mean_absolute_difference_as_percent_of_the_mean_size": 13.6, "mean_absolute_difference_in_changes_between_members_as_percent_of_their_mean_size": 12.8}, "LDA against r²SCAN+rVV10": {"on_each_member's_sign": {"agree": 3, "disagree": 0}, "on_each_pair's_order": {"agree": 3, "disagree": 0}, "mean_difference": -44.4, "mean_absolute_difference_as_percent_of_the_mean_size": 4.3, "mean_absolute_difference_in_changes_between_members_as_percent_of_their_mean_size": 4.5}, "one-shot HSE06 against r²SCAN+rVV10": {"on_each_member's_sign": {"agree": 3, "disagree": 0}, "on_each_pair's_order": {"agree": 3, "disagree": 0}, "mean_difference": -154.0, "mean_absolute_difference_as_percent_of_the_mean_size": 14.9, "mean_absolute_difference_in_changes_between_members_as_percent_of_their_mean_size": 11.7}, "HSE06 against r²SCAN+rVV10": {"on_each_member's_sign": {"agree": 3, "disagree": 0}, "on_each_pair's_order": {"agree": 3, "disagree": 0}, "mean_difference": -156.0, "mean_absolute_difference_as_percent_of_the_mean_size": 15.1, "mean_absolute_difference_in_changes_between_members_as_percent_of_their_mean_size": 11.7}}}, {"quantity": "the energy of the change from the bare film, against free NH3 and H2O at 0 K, in eV for each (O replaced by NH)", "methods_and_checks": ["Single points, in VASP unless another code is named, on r²SCAN+rVV10 structures that the learned potential PET-MAD searched, at 0 K with static nuclei. One-shot HSE06 is HSE06's energy and levels on r²SCAN+rVV10's orbitals, without self-consistency. It hasn't been checked against measurements. A search with twice the effort, from another seed, found a lower form, by over 0.02 J/m², in 3 of 34 films with an ending or moved ions that keep their phase. The largest gain was 0.09 J/m², or 8% of their mean surface energy. The records give the forms so found, but a film with no such start may have missed as much."], "members": [{"member": "1 × (O replaced by NH) on each face", "r²SCAN+rVV10": 1.04, "r²SCAN": 1.078, "PBEsol": 0.992, "LDA": 0.967, "one-shot HSE06": 1.007, "HSE06": 1.004}, {"member": "2 × (O replaced by NH) on each face", "r²SCAN+rVV10": 1.018, "r²SCAN": 1.059, "PBEsol": 0.909, "LDA": 0.881, "one-shot HSE06": 0.954, "HSE06": 0.952}], "agreement": {"margin": 0.03, "all methods": {"on_each_member's_sign": {"agree": 2, "disagree": 0}, "on_each_pair's_order": {"agree": 0, "disagree": 0, "too_close_to_tell": 1}}, "r²SCAN against r²SCAN+rVV10": {"on_each_member's_sign": {"agree": 2, "disagree": 0}, "on_each_pair's_order": {"agree": 0, "disagree": 0, "too_close_to_tell": 1}, "mean_difference": 0.0395, "mean_absolute_difference_as_percent_of_the_mean_size": 3.8, "mean_absolute_difference_in_changes_between_members_as_percent_of_their_mean_size": null}, "PBEsol against r²SCAN+rVV10": {"on_each_member's_sign": {"agree": 2, "disagree": 0}, "on_each_pair's_order": {"agree": 0, "disagree": 0, "too_close_to_tell": 1}, "mean_difference": -0.0785, "mean_absolute_difference_as_percent_of_the_mean_size": 7.6, "mean_absolute_difference_in_changes_between_members_as_percent_of_their_mean_size": null}, "LDA against r²SCAN+rVV10": {"on_each_member's_sign": {"agree": 2, "disagree": 0}, "on_each_pair's_order": {"agree": 0, "disagree": 0, "too_close_to_tell": 1}, "mean_difference": -0.105, "mean_absolute_difference_as_percent_of_the_mean_size": 10.2, "mean_absolute_difference_in_changes_between_members_as_percent_of_their_mean_size": null}, "one-shot HSE06 against r²SCAN+rVV10": {"on_each_member's_sign": {"agree": 2, "disagree": 0}, "on_each_pair's_order": {"agree": 0, "disagree": 0, "too_close_to_tell": 1}, "mean_difference": -0.0485, "mean_absolute_difference_as_percent_of_the_mean_size": 4.7, "mean_absolute_difference_in_changes_between_members_as_percent_of_their_mean_size": null}, "HSE06 against r²SCAN+rVV10": {"on_each_member's_sign": {"agree": 2, "disagree": 0}, "on_each_pair's_order": {"agree": 0, "disagree": 0, "too_close_to_tell": 1}, "mean_difference": -0.051, "mean_absolute_difference_as_percent_of_the_mean_size": 5.0, "mean_absolute_difference_in_changes_between_members_as_percent_of_their_mean_size": null}}}, {"quantity": "the mean surface energy of its two faces, against free O2 at 0 K, in J/m²", "methods_and_checks": ["Single points, in VASP unless another code is named, on r²SCAN+rVV10 structures that the learned potential PET-MAD searched, at 0 K with static nuclei. One-shot HSE06 is HSE06's energy and levels on r²SCAN+rVV10's orbitals, without self-consistency. It hasn't been checked against measurements. A search with twice the effort, from another seed, found a lower form, by over 0.02 J/m², in 3 of 34 films with an ending or moved ions that keep their phase. The largest gain was 0.09 J/m², or 8% of their mean surface energy. The records give the forms so found, but a film with no such start may have missed as much."], "members": [{"member": "1 × (O added as a peroxide) on each face", "r²SCAN+rVV10": 2.034, "r²SCAN": 1.844, "PBEsol": 1.679, "LDA": 1.743, "one-shot HSE06": 1.781, "HSE06": 1.774}, {"member": "2 × (O added as a peroxide) on each face", "r²SCAN+rVV10": 2.305, "r²SCAN": 2.167, "PBEsol": 1.915, "LDA": 1.848, "one-shot HSE06": 2.179, "HSE06": 2.167}], "agreement": {"margin": 0.02, "all methods": {"on_each_member's_sign": {"agree": 2, "disagree": 0}, "on_each_pair's_order": {"agree": 1, "disagree": 0}}, "r²SCAN against r²SCAN+rVV10": {"on_each_member's_sign": {"agree": 2, "disagree": 0}, "on_each_pair's_order": {"agree": 1, "disagree": 0}, "mean_difference": -0.164, "mean_absolute_difference_as_percent_of_the_mean_size": 7.6, "mean_absolute_difference_in_changes_between_members_as_percent_of_their_mean_size": 19.2}, "PBEsol against r²SCAN+rVV10": {"on_each_member's_sign": {"agree": 2, "disagree": 0}, "on_each_pair's_order": {"agree": 1, "disagree": 0}, "mean_difference": -0.372, "mean_absolute_difference_as_percent_of_the_mean_size": 17.2, "mean_absolute_difference_in_changes_between_members_as_percent_of_their_mean_size": 12.9}, "LDA against r²SCAN+rVV10": {"on_each_member's_sign": {"agree": 2, "disagree": 0}, "on_each_pair's_order": {"agree": 1, "disagree": 0}, "mean_difference": -0.374, "mean_absolute_difference_as_percent_of_the_mean_size": 17.2, "mean_absolute_difference_in_changes_between_members_as_percent_of_their_mean_size": 61.3}, "one-shot HSE06 against r²SCAN+rVV10": {"on_each_member's_sign": {"agree": 2, "disagree": 0}, "on_each_pair's_order": {"agree": 1, "disagree": 0}, "mean_difference": -0.19, "mean_absolute_difference_as_percent_of_the_mean_size": 8.7, "mean_absolute_difference_in_changes_between_members_as_percent_of_their_mean_size": 46.9}, "HSE06 against r²SCAN+rVV10": {"on_each_member's_sign": {"agree": 2, "disagree": 0}, "on_each_pair's_order": {"agree": 1, "disagree": 0}, "mean_difference": -0.199, "mean_absolute_difference_as_percent_of_the_mean_size": 9.2, "mean_absolute_difference_in_changes_between_members_as_percent_of_their_mean_size": 45.0}}}, {"quantity": "the film's energy over the compound's usual crystal, against free O2 at 0 K, in meV per cation", "methods_and_checks": ["Single points, in VASP unless another code is named, on r²SCAN+rVV10 structures that the learned potential PET-MAD searched, at 0 K with static nuclei. One-shot HSE06 is HSE06's energy and levels on r²SCAN+rVV10's orbitals, without self-consistency. It hasn't been checked against measurements. A search with twice the effort, from another seed, found a lower form, by over 0.02 J/m², in 3 of 34 films with an ending or moved ions that keep their phase. The largest gain was 0.09 J/m², or 8% of their mean surface energy. The records give the forms so found, but a film with no such start may have missed as much."], "members": [{"member": "1 × (O added as a peroxide) on each face", "r²SCAN+rVV10": 557.9, "r²SCAN": 505.8, "PBEsol": 460.4, "LDA": 478.0, "one-shot HSE06": 488.5, "HSE06": 486.5}, {"member": "2 × (O added as a peroxide) on each face", "r²SCAN+rVV10": 632.1, "r²SCAN": 594.4, "PBEsol": 525.3, "LDA": 506.9, "one-shot HSE06": 597.6, "HSE06": 594.3}], "agreement": {"margin": 3.0, "all methods": {"on_each_member's_sign": {"agree": 2, "disagree": 0}, "on_each_pair's_order": {"agree": 1, "disagree": 0}}, "r²SCAN against r²SCAN+rVV10": {"on_each_member's_sign": {"agree": 2, "disagree": 0}, "on_each_pair's_order": {"agree": 1, "disagree": 0}, "mean_difference": -44.9, "mean_absolute_difference_as_percent_of_the_mean_size": 7.5, "mean_absolute_difference_in_changes_between_members_as_percent_of_their_mean_size": 19.4}, "PBEsol against r²SCAN+rVV10": {"on_each_member's_sign": {"agree": 2, "disagree": 0}, "on_each_pair's_order": {"agree": 1, "disagree": 0}, "mean_difference": -102.0, "mean_absolute_difference_as_percent_of_the_mean_size": 17.2, "mean_absolute_difference_in_changes_between_members_as_percent_of_their_mean_size": 12.5}, "LDA against r²SCAN+rVV10": {"on_each_member's_sign": {"agree": 2, "disagree": 0}, "on_each_pair's_order": {"agree": 1, "disagree": 0}, "mean_difference": -103.0, "mean_absolute_difference_as_percent_of_the_mean_size": 17.2, "mean_absolute_difference_in_changes_between_members_as_percent_of_their_mean_size": 61.1}, "one-shot HSE06 against r²SCAN+rVV10": {"on_each_member's_sign": {"agree": 2, "disagree": 0}, "on_each_pair's_order": {"agree": 1, "disagree": 0}, "mean_difference": -51.9, "mean_absolute_difference_as_percent_of_the_mean_size": 8.7, "mean_absolute_difference_in_changes_between_members_as_percent_of_their_mean_size": 47.0}, "HSE06 against r²SCAN+rVV10": {"on_each_member's_sign": {"agree": 2, "disagree": 0}, "on_each_pair's_order": {"agree": 1, "disagree": 0}, "mean_difference": -54.6, "mean_absolute_difference_as_percent_of_the_mean_size": 9.2, "mean_absolute_difference_in_changes_between_members_as_percent_of_their_mean_size": 45.3}}}, {"quantity": "the energy of the change from the bare film, against free O2 at 0 K, in eV for each (O added as a peroxide)", "methods_and_checks": ["Single points, in VASP unless another code is named, on r²SCAN+rVV10 structures that the learned potential PET-MAD searched, at 0 K with static nuclei. One-shot HSE06 is HSE06's energy and levels on r²SCAN+rVV10's orbitals, without self-consistency. It hasn't been checked against measurements. A search with twice the effort, from another seed, found a lower form, by over 0.02 J/m², in 3 of 34 films with an ending or moved ions that keep their phase. The largest gain was 0.09 J/m², or 8% of their mean surface energy. The records give the forms so found, but a film with no such start may have missed as much."], "members": [{"member": "1 × (O added as a peroxide) on each face", "r²SCAN+rVV10": 0.001, "r²SCAN": 0.127, "PBEsol": -0.034, "LDA": -0.403, "one-shot HSE06": 0.271, "HSE06": 0.266}, {"member": "2 × (O added as a peroxide) on each face", "r²SCAN+rVV10": 0.223, "r²SCAN": 0.329, "PBEsol": 0.178, "LDA": -0.115, "one-shot HSE06": 0.463, "HSE06": 0.456}], "agreement": {"margin": 0.03, "all methods": {"on_each_member's_sign": {"agree": 0, "disagree": 2}, "on_each_pair's_order": {"agree": 1, "disagree": 0}}, "r²SCAN against r²SCAN+rVV10": {"on_each_member's_sign": {"agree": 1, "disagree": 0, "too_close_to_tell": 1}, "on_each_pair's_order": {"agree": 1, "disagree": 0}, "mean_difference": 0.116, "mean_absolute_difference_as_percent_of_the_mean_size": 103.6, "mean_absolute_difference_in_changes_between_members_as_percent_of_their_mean_size": 9.0}, "PBEsol against r²SCAN+rVV10": {"on_each_member's_sign": {"agree": 1, "disagree": 0, "too_close_to_tell": 1}, "on_each_pair's_order": {"agree": 1, "disagree": 0}, "mean_difference": -0.04, "mean_absolute_difference_as_percent_of_the_mean_size": 35.7, "mean_absolute_difference_in_changes_between_members_as_percent_of_their_mean_size": 4.5}, "LDA against r²SCAN+rVV10": {"on_each_member's_sign": {"agree": 0, "disagree": 1, "too_close_to_tell": 1}, "on_each_pair's_order": {"agree": 1, "disagree": 0}, "mean_difference": -0.371, "mean_absolute_difference_as_percent_of_the_mean_size": 331.2, "mean_absolute_difference_in_changes_between_members_as_percent_of_their_mean_size": 29.7}, "one-shot HSE06 against r²SCAN+rVV10": {"on_each_member's_sign": {"agree": 1, "disagree": 0, "too_close_to_tell": 1}, "on_each_pair's_order": {"agree": 1, "disagree": 0}, "mean_difference": 0.255, "mean_absolute_difference_as_percent_of_the_mean_size": 227.7, "mean_absolute_difference_in_changes_between_members_as_percent_of_their_mean_size": 13.5}, "HSE06 against r²SCAN+rVV10": {"on_each_member's_sign": {"agree": 1, "disagree": 0, "too_close_to_tell": 1}, "on_each_pair's_order": {"agree": 1, "disagree": 0}, "mean_difference": 0.249, "mean_absolute_difference_as_percent_of_the_mean_size": 222.3, "mean_absolute_difference_in_changes_between_members_as_percent_of_their_mean_size": 14.4}}}]}